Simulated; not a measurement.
{"formula": "Zn2GaV3O8", "space_group": "R-3", "property": "magnetic ground state among collinear orders", "method": {"name": "r²SCAN+U (U = 1 eV on V)", "program": "dft", "known_error": "On oxides and halides with a U in our tests, it told rightly whether a magnet has a net moment or is an antiferromagnet in 158 of 184, missed measured ordered moments by 0.3 μB on average, and gave an order to 10 of 11 that really have none. Its competing phases and elements may have used one too. Put on one zero, their energies agreed within 0.13 meV per atom in nine of ten, but about one magnetic run in fifty ended in another state."}, "notes": ["The moments are spins alone, and a site's is that within a sphere whose radius is about 0.4 of its atom's shortest bond.", "In our tests on oxides, the gap in r²SCAN with a U missed measured ones by 0.5 eV on average, and was about as often too wide as too narrow.", "With a U, an order of the d orbitals can distort a crystal far more than it really does."], "caution": "Some of these results are doubtful; see the notes after them.", "structure": {"cell": {"a": 5.915, "c": 14.672}, "sites": [["Zn", "6c", 0, 0, 0.3744], ["Ga", "3a", 0, 0, 0], ["V", "9d", 0.5, 0, 0.5], ["O", "6c", 0, 0, 0.2387], ["O", "18f", 0.0298, 0.5068, 0.7513]], "relaxed_in": "r²SCAN+U (U = 1 eV on V)", "starting_structure": "a guess, made by putting other elements into another crystal's structure, and relaxing or resizing it with learned potentials"}, "values": {"magnetic_order": "antiferromagnetic", "kind_of_order_is_decided_in_this_method": true, "net_moment_μB_per_formula_unit": 0.0, "site_moments_μB": {"V": [1.53, -1.53]}, "list_of_orders": [{"order": "the ground state's order (spins opposed in none of the V–V pairs at 2.96 Å, none at 5.12 Å and all at 5.18 Å)", "energy_meV_per_magnetic_atom": -3.8}, {"order": "parallel spins", "energy_meV_per_magnetic_atom": 0}, {"order": "spins opposed in 1/3 of the V–V pairs at 2.96 Å, 2/3 at 5.12 Å and 1/3 at 5.18 Å", "energy_meV_per_magnetic_atom": 2.9}, {"order": "spins opposed in 2/3 of the V–V pairs at 2.96 Å, 1/3 at 5.12 Å and 2/3 at 5.18 Å", "energy_meV_per_magnetic_atom": 9.0}]}, "ground_state": {"method": "r²SCAN+U", "program": "dft", "energy_above_hull_meV_per_atom": 8}, "notes_on_the_results": {"notes": ["By their coarse meshes of k-points, the list's energies can be several meV off.", "The crystal's structure is within 0.1 Å of space group R-3m.", "The crystal's relaxation began in space group R-3m with 14 atoms in the primitive cell, and didn't keep that symmetry.", "Spins are parallel out to 5.12 Å, and opposed in all of the V–V pairs at 5.18 Å and in none at 5.91 Å. The spins form alternating (001) layers, 4.9 Å apart.", "This is the lowest state found from eight collinear starts. The list's distances and energies, per V, are from rougher runs with fewer k-points, on the structure relaxed from parallel spins. With the two compared states relaxed and with the full k-points, this state lies 3.8 meV per V below parallel spins. The list leaves out further states, from +9.0 up.", "The electrons with a U may settle in several states, and this is the lowest that a search found in this cell. The orbitals with a U have less symmetry than the starting structure, and the atoms were free to follow."]}}